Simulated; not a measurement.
{"series": "Si–Si + H₂ → Si–H + H–Si, at the vacancy that O153 leaves in a stack of SiO₂ on Si(001) (model 3), and in stacks of the same bonding, by the channel's share of Ge", "what_changes": "the channel's share of Ge", "about": "These values are gathered from the members' own records, and the series may have further members that aren't given here. A pair of members is compared in the methods that have both. The methods disagree on it if two put it in opposite orders, each by more than any stated margin, and it's otherwise too close to tell if one is within that margin. Signs are counted likewise. A percentage is null where the mean size is within the margin. Agreement between methods doesn't show that they're right.", "quantities": [{"quantity": "the barrier from the start, in eV", "methods_and_checks": [{"for": ["25%: a vacancy of O, with Si₀.₇₅Ge₀.₂₅"], "about": "Plane-wave PAW DFT, with waves that fade out about a cutoff of 510 eV and end at 561, the one k-point (¼, ¼, ¼) and 0.01 eV of Gaussian smearing. A learned potential proposed each route, and r²SCAN and HSE06 each relaxed its ends and its elastic band, unless a member's note says otherwise. The other hybrids are single points on HSE06's path, and the other functionals on r²SCAN's. Each member has its own lowest route, so the partner atoms can differ, as well as what the series changes. A route has a start and an end. Each is this route's own local minimum, with the reactants or the products side by side, and their lowest form can lie well under it. A site alone was relaxed once from the clean stack's structure, with no search for lower forms. Against 10 measured activation energies of H₂'s reaction with dangling bonds and of the H's loss, with zero-point terms, HSE06 was 0.35 eV off on average (16% of their size). That missed our marks, but beat predicting no change between like cases. The others' mean misses were: HISS 0.36 eV (17%), r²SCAN 0.39 eV (18%). At the Si and Ge of a channel, its barriers counted from H₂ in the gas were on average 0.33 eV too low (21%), and its energies to free an H atom 0.48 eV too high (18%). Some of the measured barriers count from H₂ dissolved in the oxide, which could move that first error by 0.1 eV (6%) either way. Those are all in Si, SiGe, SiC or SiO₂, and no other material's, passivant's or step's energy was checked. On SiO₂ on strained Si₀.₇₅Ge₀.₂₅(001): The disorder of so small a cell leaves a built-in field of about 0.5 V/nm in the film, in HSE06, which shifts its levels with depth. The alloy's order has two planes of pure Si and two of half Ge in turn, which a trend with depth will follow. The three planes beside interface 2 have no Ge."}, {"for": ["50%: a vacancy of O, with Si₀.₅Ge₀.₅"], "about": "Plane-wave PAW DFT, with waves that fade out about a cutoff of 510 eV and end at 561, the one k-point (¼, ¼, ¼) and 0.01 eV of Gaussian smearing. A learned potential proposed each route, and r²SCAN and HSE06 each relaxed its ends and its elastic band, unless a member's note says otherwise. The other hybrids are single points on HSE06's path, and the other functionals on r²SCAN's. Each member has its own lowest route, so the partner atoms can differ, as well as what the series changes. A route has a start and an end. Each is this route's own local minimum, with the reactants or the products side by side, and their lowest form can lie well under it. A site alone was relaxed once from the clean stack's structure, with no search for lower forms. Against 10 measured activation energies of H₂'s reaction with dangling bonds and of the H's loss, with zero-point terms, HSE06 was 0.35 eV off on average (16% of their size). That missed our marks, but beat predicting no change between like cases. The others' mean misses were: HISS 0.36 eV (17%), r²SCAN 0.39 eV (18%). At the Si and Ge of a channel, its barriers counted from H₂ in the gas were on average 0.33 eV too low (21%), and its energies to free an H atom 0.48 eV too high (18%). Some of the measured barriers count from H₂ dissolved in the oxide, which could move that first error by 0.1 eV (6%) either way. Those are all in Si, SiGe, SiC or SiO₂, and no other material's, passivant's or step's energy was checked. On SiO₂ on strained Si₀.₅Ge₀.₅(001): The disorder of so small a cell leaves a built-in field of about 0.5 V/nm in the film, in HSE06, which shifts its levels with depth."}], "members": [{"member": "25%: a vacancy of O, with Si₀.₇₅Ge₀.₂₅", "HSE06": 1.7, "HISS": 1.8, "r²SCAN": 1.67, "r²SCAN+rVV10": 1.69, "RPBE": 1.75}, {"member": "50%: a vacancy of O, with Si₀.₅Ge₀.₅", "note": "In r²SCAN another route's start, with the reactants placed otherwise, lies 0.32 eV under this one's, so the barrier from there is that much higher.", "HSE06": 1.71, "HISS": 1.79, "r²SCAN": 1.67, "r²SCAN+rVV10": 1.68, "RPBE": 1.78}], "agreement": {"margin": 0.05, "all methods": {"on_each_member's_sign": {"agree": 2, "disagree": 0}, "on_each_pair's_order": {"agree": 0, "disagree": 0, "too_close_to_tell": 1}}, "HISS against HSE06": {"on_each_member's_sign": {"agree": 2, "disagree": 0}, "on_each_pair's_order": {"agree": 0, "disagree": 0, "too_close_to_tell": 1}, "mean_difference": 0.09, "mean_absolute_difference_as_percent_of_the_mean_size": 5.3, "mean_absolute_difference_in_changes_between_members_as_percent_of_their_mean_size": null}, "r²SCAN against HSE06": {"on_each_member's_sign": {"agree": 2, "disagree": 0}, "on_each_pair's_order": {"agree": 0, "disagree": 0, "too_close_to_tell": 1}, "mean_difference": -0.035, "mean_absolute_difference_as_percent_of_the_mean_size": 2.1, "mean_absolute_difference_in_changes_between_members_as_percent_of_their_mean_size": null}, "r²SCAN+rVV10 against HSE06": {"on_each_member's_sign": {"agree": 2, "disagree": 0}, "on_each_pair's_order": {"agree": 0, "disagree": 0, "too_close_to_tell": 1}, "mean_difference": -0.02, "mean_absolute_difference_as_percent_of_the_mean_size": 1.2, "mean_absolute_difference_in_changes_between_members_as_percent_of_their_mean_size": null}, "RPBE against HSE06": {"on_each_member's_sign": {"agree": 2, "disagree": 0}, "on_each_pair's_order": {"agree": 0, "disagree": 0, "too_close_to_tell": 1}, "mean_difference": 0.06, "mean_absolute_difference_as_percent_of_the_mean_size": 3.5, "mean_absolute_difference_in_changes_between_members_as_percent_of_their_mean_size": null}}}, {"quantity": "the reverse barrier, in eV", "methods_and_checks": [{"for": ["25%: a vacancy of O, with Si₀.₇₅Ge₀.₂₅"], "about": "Plane-wave PAW DFT, with waves that fade out about a cutoff of 510 eV and end at 561, the one k-point (¼, ¼, ¼) and 0.01 eV of Gaussian smearing. A learned potential proposed each route, and r²SCAN and HSE06 each relaxed its ends and its elastic band, unless a member's note says otherwise. The other hybrids are single points on HSE06's path, and the other functionals on r²SCAN's. Each member has its own lowest route, so the partner atoms can differ, as well as what the series changes. A route has a start and an end. Each is this route's own local minimum, with the reactants or the products side by side, and their lowest form can lie well under it. A site alone was relaxed once from the clean stack's structure, with no search for lower forms. Against 10 measured activation energies of H₂'s reaction with dangling bonds and of the H's loss, with zero-point terms, HSE06 was 0.35 eV off on average (16% of their size). That missed our marks, but beat predicting no change between like cases. The others' mean misses were: HISS 0.36 eV (17%), r²SCAN 0.39 eV (18%). At the Si and Ge of a channel, its barriers counted from H₂ in the gas were on average 0.33 eV too low (21%), and its energies to free an H atom 0.48 eV too high (18%). Some of the measured barriers count from H₂ dissolved in the oxide, which could move that first error by 0.1 eV (6%) either way. Those are all in Si, SiGe, SiC or SiO₂, and no other material's, passivant's or step's energy was checked. On SiO₂ on strained Si₀.₇₅Ge₀.₂₅(001): The disorder of so small a cell leaves a built-in field of about 0.5 V/nm in the film, in HSE06, which shifts its levels with depth. The alloy's order has two planes of pure Si and two of half Ge in turn, which a trend with depth will follow. The three planes beside interface 2 have no Ge."}, {"for": ["50%: a vacancy of O, with Si₀.₅Ge₀.₅"], "about": "Plane-wave PAW DFT, with waves that fade out about a cutoff of 510 eV and end at 561, the one k-point (¼, ¼, ¼) and 0.01 eV of Gaussian smearing. A learned potential proposed each route, and r²SCAN and HSE06 each relaxed its ends and its elastic band, unless a member's note says otherwise. The other hybrids are single points on HSE06's path, and the other functionals on r²SCAN's. Each member has its own lowest route, so the partner atoms can differ, as well as what the series changes. A route has a start and an end. Each is this route's own local minimum, with the reactants or the products side by side, and their lowest form can lie well under it. A site alone was relaxed once from the clean stack's structure, with no search for lower forms. Against 10 measured activation energies of H₂'s reaction with dangling bonds and of the H's loss, with zero-point terms, HSE06 was 0.35 eV off on average (16% of their size). That missed our marks, but beat predicting no change between like cases. The others' mean misses were: HISS 0.36 eV (17%), r²SCAN 0.39 eV (18%). At the Si and Ge of a channel, its barriers counted from H₂ in the gas were on average 0.33 eV too low (21%), and its energies to free an H atom 0.48 eV too high (18%). Some of the measured barriers count from H₂ dissolved in the oxide, which could move that first error by 0.1 eV (6%) either way. Those are all in Si, SiGe, SiC or SiO₂, and no other material's, passivant's or step's energy was checked. On SiO₂ on strained Si₀.₅Ge₀.₅(001): The disorder of so small a cell leaves a built-in field of about 0.5 V/nm in the film, in HSE06, which shifts its levels with depth."}], "members": [{"member": "25%: a vacancy of O, with Si₀.₇₅Ge₀.₂₅", "HSE06": 3.54, "HISS": 3.99, "r²SCAN": 3.39, "r²SCAN+rVV10": 3.35, "RPBE": 2.89}, {"member": "50%: a vacancy of O, with Si₀.₅Ge₀.₅", "note": "In r²SCAN another route's start, with the reactants placed otherwise, lies 0.32 eV under this one's, so the barrier from there is that much higher.", "HSE06": 3.53, "HISS": 4.0, "r²SCAN": 3.4, "r²SCAN+rVV10": 3.36, "RPBE": 2.85}], "agreement": {"margin": 0.05, "all methods": {"on_each_member's_sign": {"agree": 2, "disagree": 0}, "on_each_pair's_order": {"agree": 0, "disagree": 0, "too_close_to_tell": 1}}, "HISS against HSE06": {"on_each_member's_sign": {"agree": 2, "disagree": 0}, "on_each_pair's_order": {"agree": 0, "disagree": 0, "too_close_to_tell": 1}, "mean_difference": 0.46, "mean_absolute_difference_as_percent_of_the_mean_size": 13.0, "mean_absolute_difference_in_changes_between_members_as_percent_of_their_mean_size": null}, "r²SCAN against HSE06": {"on_each_member's_sign": {"agree": 2, "disagree": 0}, "on_each_pair's_order": {"agree": 0, "disagree": 0, "too_close_to_tell": 1}, "mean_difference": -0.14, "mean_absolute_difference_as_percent_of_the_mean_size": 4.0, "mean_absolute_difference_in_changes_between_members_as_percent_of_their_mean_size": null}, "r²SCAN+rVV10 against HSE06": {"on_each_member's_sign": {"agree": 2, "disagree": 0}, "on_each_pair's_order": {"agree": 0, "disagree": 0, "too_close_to_tell": 1}, "mean_difference": -0.18, "mean_absolute_difference_as_percent_of_the_mean_size": 5.1, "mean_absolute_difference_in_changes_between_members_as_percent_of_their_mean_size": null}, "RPBE against HSE06": {"on_each_member's_sign": {"agree": 2, "disagree": 0}, "on_each_pair's_order": {"agree": 0, "disagree": 0, "too_close_to_tell": 1}, "mean_difference": -0.665, "mean_absolute_difference_as_percent_of_the_mean_size": 18.8, "mean_absolute_difference_in_changes_between_members_as_percent_of_their_mean_size": null}}}, {"quantity": "the reaction energy, in eV", "methods_and_checks": [{"for": ["25%: a vacancy of O, with Si₀.₇₅Ge₀.₂₅"], "about": "Plane-wave PAW DFT, with waves that fade out about a cutoff of 510 eV and end at 561, the one k-point (¼, ¼, ¼) and 0.01 eV of Gaussian smearing. A learned potential proposed each route, and r²SCAN and HSE06 each relaxed its ends and its elastic band, unless a member's note says otherwise. The other hybrids are single points on HSE06's path, and the other functionals on r²SCAN's. Each member has its own lowest route, so the partner atoms can differ, as well as what the series changes. A route has a start and an end. Each is this route's own local minimum, with the reactants or the products side by side, and their lowest form can lie well under it. A site alone was relaxed once from the clean stack's structure, with no search for lower forms. Against 10 measured activation energies of H₂'s reaction with dangling bonds and of the H's loss, with zero-point terms, HSE06 was 0.35 eV off on average (16% of their size). That missed our marks, but beat predicting no change between like cases. The others' mean misses were: HISS 0.36 eV (17%), r²SCAN 0.39 eV (18%). At the Si and Ge of a channel, its barriers counted from H₂ in the gas were on average 0.33 eV too low (21%), and its energies to free an H atom 0.48 eV too high (18%). Some of the measured barriers count from H₂ dissolved in the oxide, which could move that first error by 0.1 eV (6%) either way. Those are all in Si, SiGe, SiC or SiO₂, and no other material's, passivant's or step's energy was checked. On SiO₂ on strained Si₀.₇₅Ge₀.₂₅(001): The disorder of so small a cell leaves a built-in field of about 0.5 V/nm in the film, in HSE06, which shifts its levels with depth. The alloy's order has two planes of pure Si and two of half Ge in turn, which a trend with depth will follow. The three planes beside interface 2 have no Ge."}, {"for": ["50%: a vacancy of O, with Si₀.₅Ge₀.₅"], "about": "Plane-wave PAW DFT, with waves that fade out about a cutoff of 510 eV and end at 561, the one k-point (¼, ¼, ¼) and 0.01 eV of Gaussian smearing. A learned potential proposed each route, and r²SCAN and HSE06 each relaxed its ends and its elastic band, unless a member's note says otherwise. The other hybrids are single points on HSE06's path, and the other functionals on r²SCAN's. Each member has its own lowest route, so the partner atoms can differ, as well as what the series changes. A route has a start and an end. Each is this route's own local minimum, with the reactants or the products side by side, and their lowest form can lie well under it. A site alone was relaxed once from the clean stack's structure, with no search for lower forms. Against 10 measured activation energies of H₂'s reaction with dangling bonds and of the H's loss, with zero-point terms, HSE06 was 0.35 eV off on average (16% of their size). That missed our marks, but beat predicting no change between like cases. The others' mean misses were: HISS 0.36 eV (17%), r²SCAN 0.39 eV (18%). At the Si and Ge of a channel, its barriers counted from H₂ in the gas were on average 0.33 eV too low (21%), and its energies to free an H atom 0.48 eV too high (18%). Some of the measured barriers count from H₂ dissolved in the oxide, which could move that first error by 0.1 eV (6%) either way. Those are all in Si, SiGe, SiC or SiO₂, and no other material's, passivant's or step's energy was checked. On SiO₂ on strained Si₀.₅Ge₀.₅(001): The disorder of so small a cell leaves a built-in field of about 0.5 V/nm in the film, in HSE06, which shifts its levels with depth."}], "members": [{"member": "25%: a vacancy of O, with Si₀.₇₅Ge₀.₂₅", "HSE06": -1.84, "HISS": -2.19, "r²SCAN": -1.72, "r²SCAN+rVV10": -1.66, "RPBE": -1.14}, {"member": "50%: a vacancy of O, with Si₀.₅Ge₀.₅", "note": "In r²SCAN another route's start, with the reactants placed otherwise, lies 0.32 eV under this one's, so the barrier from there is that much higher.", "HSE06": -1.82, "HISS": -2.21, "r²SCAN": -1.73, "r²SCAN+rVV10": -1.68, "RPBE": -1.07}], "agreement": {"margin": 0.05, "all methods": {"on_each_member's_sign": {"agree": 2, "disagree": 0}, "on_each_pair's_order": {"agree": 0, "disagree": 0, "too_close_to_tell": 1}}, "HISS against HSE06": {"on_each_member's_sign": {"agree": 2, "disagree": 0}, "on_each_pair's_order": {"agree": 0, "disagree": 0, "too_close_to_tell": 1}, "mean_difference": -0.37, "mean_absolute_difference_as_percent_of_the_mean_size": 20.2, "mean_absolute_difference_in_changes_between_members_as_percent_of_their_mean_size": null}, "r²SCAN against HSE06": {"on_each_member's_sign": {"agree": 2, "disagree": 0}, "on_each_pair's_order": {"agree": 0, "disagree": 0, "too_close_to_tell": 1}, "mean_difference": 0.105, "mean_absolute_difference_as_percent_of_the_mean_size": 5.7, "mean_absolute_difference_in_changes_between_members_as_percent_of_their_mean_size": null}, "r²SCAN+rVV10 against HSE06": {"on_each_member's_sign": {"agree": 2, "disagree": 0}, "on_each_pair's_order": {"agree": 0, "disagree": 0, "too_close_to_tell": 1}, "mean_difference": 0.16, "mean_absolute_difference_as_percent_of_the_mean_size": 8.7, "mean_absolute_difference_in_changes_between_members_as_percent_of_their_mean_size": null}, "RPBE against HSE06": {"on_each_member's_sign": {"agree": 2, "disagree": 0}, "on_each_pair's_order": {"agree": 0, "disagree": 0, "too_close_to_tell": 1}, "mean_difference": 0.725, "mean_absolute_difference_as_percent_of_the_mean_size": 39.6, "mean_absolute_difference_in_changes_between_members_as_percent_of_their_mean_size": null}}}, {"quantity": "the top's height over the separated reactants, with the site neutral, any molecule in the gas and any carrier at the band edge of the material that each member names, in eV", "methods_and_checks": [{"for": ["25%: a vacancy of O, with Si₀.₇₅Ge₀.₂₅"], "about": "Plane-wave PAW DFT, with waves that fade out about a cutoff of 510 eV and end at 561, the one k-point (¼, ¼, ¼) and 0.01 eV of Gaussian smearing. A learned potential proposed each route, and r²SCAN and HSE06 each relaxed its ends and its elastic band, unless a member's note says otherwise. The other hybrids are single points on HSE06's path, and the other functionals on r²SCAN's. Each member has its own lowest route, so the partner atoms can differ, as well as what the series changes. A route has a start and an end. Each is this route's own local minimum, with the reactants or the products side by side, and their lowest form can lie well under it. A site alone was relaxed once from the clean stack's structure, with no search for lower forms. Against 10 measured activation energies of H₂'s reaction with dangling bonds and of the H's loss, with zero-point terms, HSE06 was 0.35 eV off on average (16% of their size). That missed our marks, but beat predicting no change between like cases. The others' mean misses were: HISS 0.36 eV (17%), r²SCAN 0.39 eV (18%). At the Si and Ge of a channel, its barriers counted from H₂ in the gas were on average 0.33 eV too low (21%), and its energies to free an H atom 0.48 eV too high (18%). Some of the measured barriers count from H₂ dissolved in the oxide, which could move that first error by 0.1 eV (6%) either way. Those are all in Si, SiGe, SiC or SiO₂, and no other material's, passivant's or step's energy was checked. On SiO₂ on strained Si₀.₇₅Ge₀.₂₅(001): The disorder of so small a cell leaves a built-in field of about 0.5 V/nm in the film, in HSE06, which shifts its levels with depth. The alloy's order has two planes of pure Si and two of half Ge in turn, which a trend with depth will follow. The three planes beside interface 2 have no Ge."}, {"for": ["50%: a vacancy of O, with Si₀.₅Ge₀.₅"], "about": "Plane-wave PAW DFT, with waves that fade out about a cutoff of 510 eV and end at 561, the one k-point (¼, ¼, ¼) and 0.01 eV of Gaussian smearing. A learned potential proposed each route, and r²SCAN and HSE06 each relaxed its ends and its elastic band, unless a member's note says otherwise. The other hybrids are single points on HSE06's path, and the other functionals on r²SCAN's. Each member has its own lowest route, so the partner atoms can differ, as well as what the series changes. A route has a start and an end. Each is this route's own local minimum, with the reactants or the products side by side, and their lowest form can lie well under it. A site alone was relaxed once from the clean stack's structure, with no search for lower forms. Against 10 measured activation energies of H₂'s reaction with dangling bonds and of the H's loss, with zero-point terms, HSE06 was 0.35 eV off on average (16% of their size). That missed our marks, but beat predicting no change between like cases. The others' mean misses were: HISS 0.36 eV (17%), r²SCAN 0.39 eV (18%). At the Si and Ge of a channel, its barriers counted from H₂ in the gas were on average 0.33 eV too low (21%), and its energies to free an H atom 0.48 eV too high (18%). Some of the measured barriers count from H₂ dissolved in the oxide, which could move that first error by 0.1 eV (6%) either way. Those are all in Si, SiGe, SiC or SiO₂, and no other material's, passivant's or step's energy was checked. On SiO₂ on strained Si₀.₅Ge₀.₅(001): The disorder of so small a cell leaves a built-in field of about 0.5 V/nm in the film, in HSE06, which shifts its levels with depth."}], "members": [{"member": "25%: a vacancy of O, with Si₀.₇₅Ge₀.₂₅", "HSE06": 2.33, "HISS": 2.37, "r²SCAN": 2.22, "r²SCAN+rVV10": 2.14, "RPBE": 2.7}, {"member": "50%: a vacancy of O, with Si₀.₅Ge₀.₅", "note": "In r²SCAN another route's start, with the reactants placed otherwise, lies 0.32 eV under this one's, so the barrier from there is that much higher.", "HSE06": 2.35, "HISS": 2.37, "r²SCAN": 2.23, "r²SCAN+rVV10": 2.15, "RPBE": 2.74}], "agreement": {"margin": 0.05, "all methods": {"on_each_member's_sign": {"agree": 2, "disagree": 0}, "on_each_pair's_order": {"agree": 0, "disagree": 0, "too_close_to_tell": 1}}, "HISS against HSE06": {"on_each_member's_sign": {"agree": 2, "disagree": 0}, "on_each_pair's_order": {"agree": 0, "disagree": 0, "too_close_to_tell": 1}, "mean_difference": 0.03, "mean_absolute_difference_as_percent_of_the_mean_size": 1.3, "mean_absolute_difference_in_changes_between_members_as_percent_of_their_mean_size": null}, "r²SCAN against HSE06": {"on_each_member's_sign": {"agree": 2, "disagree": 0}, "on_each_pair's_order": {"agree": 0, "disagree": 0, "too_close_to_tell": 1}, "mean_difference": -0.115, "mean_absolute_difference_as_percent_of_the_mean_size": 4.9, "mean_absolute_difference_in_changes_between_members_as_percent_of_their_mean_size": null}, "r²SCAN+rVV10 against HSE06": {"on_each_member's_sign": {"agree": 2, "disagree": 0}, "on_each_pair's_order": {"agree": 0, "disagree": 0, "too_close_to_tell": 1}, "mean_difference": -0.195, "mean_absolute_difference_as_percent_of_the_mean_size": 8.3, "mean_absolute_difference_in_changes_between_members_as_percent_of_their_mean_size": null}, "RPBE against HSE06": {"on_each_member's_sign": {"agree": 2, "disagree": 0}, "on_each_pair's_order": {"agree": 0, "disagree": 0, "too_close_to_tell": 1}, "mean_difference": 0.38, "mean_absolute_difference_as_percent_of_the_mean_size": 16.2, "mean_absolute_difference_in_changes_between_members_as_percent_of_their_mean_size": null}}}]}